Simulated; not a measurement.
{"formula": "Sr2AuGa7", "space_group": "P4mm", "property": "electric field gradients and quadrupole couplings", "method": {"name": "r²SCAN", "program": "dft", "known_error": "These runs use's own PAW data, which differ from the ground state's."}, "notes": ["The gradients are for atoms at rest. Vzz is the tensor's principal value of largest size. A coupling is the size of eQVzz/h, for the isotope's tabulated quadrupole moment Q (Stone, IAEA, INDC(NDS)-0833, 2021). A site's number counts its element's sites in the structure's order.", "Spin–orbit coupling is left out, which can move the gradients at and beside Au. In our tests it moved some heavy elements' by next to nothing, and Bi's in Bi₂Se₃ by over half."], "caution": "Some of these results are doubtful; see the notes after them.", "values": {"sites": {"Sr1": {"Vzz_1e21_V_per_m2": 2.47, "asymmetry": 0.0, "isotope": "87Sr", "quadrupole_coupling_size_MHz": 18.2, "highest_NQR_line_MHz": 3.04}, "Sr2": {"Vzz_1e21_V_per_m2": 3.73, "asymmetry": 0.0, "isotope": "87Sr", "quadrupole_coupling_size_MHz": 27.5, "highest_NQR_line_MHz": 4.58}, "Au": {"Vzz_1e21_V_per_m2": -13.7, "asymmetry": 0.0, "Vzz_axis": "along c (towards a neighbouring Ga)", "isotope": "197Au", "quadrupole_coupling_size_MHz": 182, "highest_NQR_line_MHz": 90.9}, "Ga1": {"Vzz_1e21_V_per_m2": -3.78, "asymmetry": 0.0, "isotope": "69Ga", "quadrupole_coupling_size_MHz": 15.6, "highest_NQR_line_MHz": 7.82}, "Ga2": {"Vzz_1e21_V_per_m2": -0.94, "asymmetry": 0.0, "isotope": "69Ga", "quadrupole_coupling_size_MHz": 3.87, "highest_NQR_line_MHz": 1.94}, "Ga3": {"Vzz_1e21_V_per_m2": -1.48, "asymmetry": 0.0, "isotope": "69Ga", "quadrupole_coupling_size_MHz": 6.12, "highest_NQR_line_MHz": 3.06}, "Ga4": {"Vzz_1e21_V_per_m2": -5.55, "asymmetry": 0.43, "isotope": "69Ga", "quadrupole_coupling_size_MHz": 23.0, "highest_NQR_line_MHz": 11.8}, "Ga5": {"Vzz_1e21_V_per_m2": -5.97, "asymmetry": 0.02, "isotope": "69Ga", "quadrupole_coupling_size_MHz": 24.7, "highest_NQR_line_MHz": 12.3}}}, "structure": {"cell": {"a": 4.364, "c": 11.019}, "sites": [["Sr", "1a", 0, 0, 0], ["Sr", "1b", 0.5, 0.5, 0.5017], ["Au", "1a", 0, 0, 0.3814], ["Ga", "1a", 0, 0, 0.6148], ["Ga", "1b", 0.5, 0.5, 0.113], ["Ga", "1b", 0.5, 0.5, 0.8831], ["Ga", "2c", 0.5, 0, 0.2485], ["Ga", "2c", 0.5, 0, 0.7507]], "relaxed_in": "r²SCAN", "starting_structure": "a guess, made by putting other elements into another crystal's structure, and relaxing or resizing it with learned potentials"}, "ground_state": {"method": "r²SCAN", "program": "dft", "energy_above_hull_meV_per_atom": 1, "magnetic_order": "none"}, "notes_on_the_results": {"notes": ["At Au, a coarser mesh of k-points changes the gradient by 6%.", "By Löwdin's projections in the DFT code, Au's d orbitals hold 9.55 electrons, and dxy + dx²−y² − (dxz + dyz)/2 − dz² is 0.00, with z along the axis of Vzz. These counts move charge from anions to cations, so they compare only between sites with like neighbours, and to about 0.03 electron. A positive imbalance makes Vzz more positive, but uneven p orbitals, which aren't counted, often outweigh it.", "The gradient at Au is less sure than the known error says. Those of linear gold(I) were 11 to 38% too small, and those of square-planar gold(III) up to 1.9 mm/s off, most of all where the measured one is near zero.", "At Sr1, Sr2, Ga1, Ga2, Ga3, Ga4 and Ga5, a coarser mesh of k-points may change the gradient by up to a quarter, or by 0.04 × 10²¹ V/m² where it is small."]}, "run_times": {"this_property": ["r²SCAN single point with electric field gradients (10 atoms, 1,960 k-points): 2.5 min on 4 vCPUs (Intel Xeon).", "r²SCAN single point with electric field gradients on a coarser k-mesh as a check (10 atoms, 968 k-points): 87 s on 4 vCPUs (Intel Xeon).", "r²SCAN single point (10 atoms, 384 k-points): 39 s on 4 vCPUs (AMD EPYC).", "Together these used 18 vCPU-minutes."]}}